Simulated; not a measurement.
{"formula": "C10H8CdN6S2", "space_group": "Cmce", "property": "electric field gradients and quadrupole couplings", "method": {"name": "r²SCAN+rVV10", "program": "dft", "known_error": "In our tests on 74 crystals, 83 quadrupole couplings of various elements lay typically 10% from the measured ones, and within 25% four times in five, though small ones can be far off."}, "notes": ["The gradients are for atoms at rest. Vzz is the tensor's principal value of largest size. A coupling is the size of eQVzz/h, for the isotope's tabulated quadrupole moment Q (Stone, IAEA, INDC(NDS)-0833, 2021). A site's number counts its element's sites in the structure's order.", "Our tests had no ²H, and no ¹⁴N in a molecule. Where water or a CH₃, NH₃ or NH₄ group turns, a measured coupling is an average, and can be far smaller.", "The remaining notes are on the crystal's structure and ground state.", "The gap in r²SCAN+rVV10 is typically 20 to 30% too narrow, by our tests."], "values": {"sites": {"Cd": {"Vzz_1e21_V_per_m2": -6.52, "asymmetry": 0.23}, "C1": {"Vzz_1e21_V_per_m2": 3.29, "asymmetry": 0.77}, "C2": {"Vzz_1e21_V_per_m2": 3.13, "asymmetry": 0.01}, "C3": {"Vzz_1e21_V_per_m2": -3.6, "asymmetry": 0.06}, "C4": {"Vzz_1e21_V_per_m2": 4.12, "asymmetry": 0.65}, "N1": {"Vzz_1e21_V_per_m2": -2.9, "asymmetry": 0.16, "Vzz_axis": "towards a neighbouring C", "isotope": "14N", "quadrupole_coupling_size_MHz": 1.43, "highest_NQR_line_MHz": 1.13}, "N2": {"Vzz_1e21_V_per_m2": -7.57, "asymmetry": 0.23, "Vzz_axis": "at 59° to its shortest bond (to C)", "isotope": "14N", "quadrupole_coupling_size_MHz": 3.74, "highest_NQR_line_MHz": 3.02}, "H1": {"Vzz_1e21_V_per_m2": 2.9, "asymmetry": 0.06, "isotope": "2H", "quadrupole_coupling_size_MHz": 0.2, "highest_NQR_line_MHz": 0.153}, "H2": {"Vzz_1e21_V_per_m2": 2.77, "asymmetry": 0.08, "isotope": "2H", "quadrupole_coupling_size_MHz": 0.192, "highest_NQR_line_MHz": 0.148}, "H3": {"Vzz_1e21_V_per_m2": 2.67, "asymmetry": 0.04, "isotope": "2H", "quadrupole_coupling_size_MHz": 0.184, "highest_NQR_line_MHz": 0.14}, "S": {"Vzz_1e21_V_per_m2": 19.9, "asymmetry": 0.01, "isotope": "33S", "quadrupole_coupling_size_MHz": 33.5, "highest_NQR_line_MHz": 16.7}}}, "structure": {"cell": {"a": 9.979, "b": 14.988, "c": 8.576}, "sites": [["Cd", "4a", 0, 0, 0], ["C", "8e", 0.25, 0.0363, 0.25], ["C", "8e", 0.25, 0.2147, 0.25], ["C", "8f", 0, 0.1217, 0.6983], ["C", "16g", 0.1719, 0.1665, 0.1468], ["N", "8f", 0, 0.1167, 0.8363], ["N", "16g", 0.1687, 0.0772, 0.1501], ["H", "8e", 0.25, 0.2868, 0.25], ["H", "8e", 0.25, 0.4639, 0.25], ["H", "16g", 0.1102, 0.1991, 0.0596], ["S", "8f", 0, 0.1307, 0.5114]], "relaxed_in": "r²SCAN+rVV10", "starting_structure": "a measured one from the Crystallography Open Database"}, "ground_state": {"method": "r²SCAN+rVV10", "program": "dft", "energy_above_hull_meV_per_atom": 245, "magnetic_order": "none"}, "notes_on_the_results": {"notes": ["By Löwdin's projections, N1's p orbital along the axis of Vzz holds 1.44 electrons, and the two across it 1.30 each on average; N2's p orbital along the axis of Vzz holds 1.60 electrons, and the two across it 1.18 each on average. These counts move charge from anions to cations, so they compare only between sites with like neighbours, and to about 0.03 electron. In our tests such counts followed large changes of a gradient, but not always those of about 10%.", "The remaining notes are on the crystal's structure and ground state.", "Its volume ends 6% smaller than in the measured structure from which it began. The calculation leaves out thermal and zero-point expansion."]}, "run_times": {"this_property": ["r²SCAN+rVV10 single point with electric field gradients (54 atoms, 72 k-points): 27 s on 16 vCPUs (AMD EPYC).", "r²SCAN+rVV10 single point (54 atoms, 72 k-points): 28 s on 16 vCPUs (AMD EPYC).", "Together these used 15 vCPU-minutes."]}}